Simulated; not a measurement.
{"formula": "TlFeI3", "space_group": "Pnma", "property": "electronic permittivity and Born charges", "method": {"name": "HSE06 perturbation theory, with the ions held, on the structure from r²SCAN+U+rVV10 (U = 2.5 eV on Fe), in its magnetic order", "program": "dft", "known_error": "In our tests of HSE06 on 15 magnetic insulators, beside four in which it gave no value or didn't finish, the electronic permittivity was typically 6% from the measured one, and no crystal's mean error was much over 10%, except in two compounds of Eu, whose values were 20 and 51% too high."}, "notes": ["The indices and the reflectance, at normal incidence, hold well below the gap and above the vibrations, and the polarisability is by Clausius and Mossotti's relation. A single permittivity is a mean over directions, and the single index and the reflectance follow from the mean electronic permittivity. The principal indices are listed lowest first, and the birefringence is their spread.", "Tensors have x along a and y in the plane of a and b, and a Born tensor is that of the atom at its site's listed position, with a row for each direction of the field. An element's sites are numbered in the structure's order.", "The structure's stability wasn't tested in HSE06.", "The values leave out spin–orbit coupling.", "The remaining notes are on the crystal's structure and ground state.", "In our tests on five chlorides and bromides, the gap in r²SCAN with a U was up to 1.5 eV too narrow.", "With spin–orbit coupling a gap in r²SCAN+U+rVV10 is usually too narrow, so it needn't be nearer the real one than the gap without.", "r²SCAN+U+rVV10 can choose the wrong magnetic order, or give one to a crystal that really has none."], "caution": "Some of these results are doubtful; see the notes after them.", "structure": {"cell": {"a": 9.966, "b": 4.266, "c": 15.858}, "sites": [["Tl", "4c", 0.0512, 0.25, 0.1715], ["Fe", "4c", 0.3392, 0.25, 0.947], ["I", "4c", 0.223, 0.25, 0.7895], ["I", "4c", 0.3286, 0.25, 0.507], ["I", "4c", 0.4767, 0.25, 0.104]], "relaxed_in": "r²SCAN+U+rVV10 (U = 2.5 eV on Fe)", "starting_structure": "a measured one from the Crystallography Open Database"}, "values": {"electronic_permittivity": 5.63, "refractive_index": 2.37, "principal_refractive_indices": [2.351, 2.382, 2.388], "birefringence": 0.037, "reflectance_below_the_gap": 0.166, "electronic_polarisability_Å3_per_formula_unit": 24.4, "electronic_permittivity_tensor": [[5.67, 0, 0], [0, 5.53, 0], [0, 0, 5.7]], "born_charges_e": [{"site": "Tl", "mean": 2.16, "tensor": [[2.34, 0, 0.06], [0, 1.83, 0], [0.24, 0, 2.32]]}, {"site": "Fe", "mean": 2.43, "tensor": [[2.32, 0, 0.47], [0, 2.56, 0], [0.4, 0, 2.41]]}, {"site": "I1", "mean": -1.68, "tensor": [[-1.94, 0, 0.16], [0, -1.34, 0], [0.07, 0, -1.74]]}, {"site": "I2", "mean": -1.59, "tensor": [[-1.43, 0, -0.35], [0, -1.85, 0], [-0.26, 0, -1.49]]}, {"site": "I3", "mean": -1.33, "tensor": [[-1.28, 0, -0.37], [0, -1.2, 0], [-0.27, 0, -1.5]]}]}, "ground_state": {"method": "r²SCAN+U+rVV10", "program": "dft", "energy_above_hull_meV_per_atom": 0, "magnetic_order": "antiferromagnetic"}, "notes_on_the_results": {"notes": ["Those differ slightly, which adds to the error of any difference between the runs, and can by itself fail a check.", "The field's first k-mesh was too coarse, so HSE06's response is from a finer one.", "The remaining notes are on the crystal's structure and ground state.", "The ground state's band edges weren't searched for again with spin–orbit coupling, so its gap with that may be too wide."]}, "run_times": {"this_property": ["HSE06 single point (20 atoms, 8 k-points, spin-polarised): 21 min on 16 vCPUs (Intel Xeon).", "HSE06 DFPT permittivity and Born charges with their ground state (20 atoms, 8 k-points, spin-polarised): 2.5 h on 32 vCPUs (AMD EPYC).", "PBEsol+U single point, 4 runs (20 atoms, spin-polarised): from 19 s (8 k-points, light settings) to 58 s (16 k-points) on 4 vCPUs (Intel Xeon), summing to 2.3 min.", "PBEsol+U single point (20 atoms, 60 k-points, spin-polarised): 23 s on 16 vCPUs (Intel Xeon).", "PBEsol+U search for the lowest filling of the orbitals, 2 runs (20 atoms, 6 k-points, spin-polarised, light settings): 52 s to 6.8 min each on 4 vCPUs (Intel Xeon).", "PBEsol+U single point with band energies, 3 runs (20 atoms, 60 k-points, spin-polarised): from 15 s (bands at 9 k-points) to 59 s (bands at 53 k-points) on 16 vCPUs, summing to 99 s.", "PBEsol+U DFPT permittivity and Born charges with their ground state (20 atoms, 8 k-points, spin-polarised): 7.9 min on 16 vCPUs (Intel Xeon).", "PBEsol+U DFPT permittivity and Born charges with their ground state (20 atoms, 30 k-points, 96-point k-mesh for the field's response in a reduced basis, spin-polarised): 18 min on 32 vCPUs (Intel Xeon).", "HSE06 DFPT permittivity and Born charges with their ground state (20 atoms, 32 k-points, further k-points of its own for the field's response, spin-polarised): 31 min on 32 vCPUs (AMD EPYC).", "Together these used 116 vCPU-hours."]}}